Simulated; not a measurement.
{"formula": "C12H8N2O4S", "space_group": "C2/c", "property": "orbital make-up of the electronic states", "method": {"name": "r²SCAN+rVV10, with Löwdin's projections of the states", "program": "our DFT code", "known_error": "In our tests on 61 crystals, our DFT code and VASP agreed within 0.05 eV on a centre and 1 point on a share nine times in ten, but another choice of orbitals often changes a share by 10 to 60% of itself, and typically moves a centre by 0.1 eV, or by 0.3 for an early metal's d and 0.7 for a metal's p."}, "notes": ["Our DFT code projects the states on free atoms' orbitals, made orthogonal by Löwdin's method, and our own script averages over energy, so counts and shares are approximate.", "A shell's centre is the mean energy of the middle 80% of its filled states, over all its element's atoms, and its marks are the means around their 10% and 90% points. Its count includes its share of the bonds, so a formally empty shell has one too.", "Energies are from the valence-band top, and states are counted down to −12 eV. A shell may have gaps between its marks, so its centre is a mean and needn't be a level. Weight in a distant band can pull a mark far out, and the centre too.", "The shares of the highest filled and the lowest empty state are means over any states that are degenerate with them. Those within 0.3 eV can differ, since a flatter band nearby can outweigh that state.", "The rest of the states lies in shells that aren't named, such as most elements' outer s, or in no orbital, as between the atoms."], "caution": "Some of these results are doubtful; see the notes after them.", "structure": {"cell": {"a": 7.083, "b": 13.979, "c": 11.218, "beta": 99.36}, "sites": [["C", "8f", 0.0922, 0.1511, 0.0123], ["C", "8f", 0.153, 0.1777, 0.132], ["C", "8f", 0.1541, 0.465, 0.8421], ["C", "8f", 0.1563, 0.068, 0.9637], ["C", "8f", 0.2151, 0.4899, 0.963], ["C", "8f", 0.2219, 0.3814, 0.7948], ["H", "8f", 0.1011, 0.2431, 0.1667], ["H", "8f", 0.1073, 0.0504, 0.8699], ["H", "8f", 0.1615, 0.4456, 0.499], ["H", "8f", 0.1767, 0.362, 0.7011], ["O", "8f", 0.0734, 0.292, 0.5247], ["O", "8f", 0.13, 0.179, 0.6582], ["N", "8f", 0.0457, 0.2112, 0.5623], ["S", "4e", 0, 0.4559, 0.25]], "relaxed_in": "r²SCAN+rVV10", "starting_structure": "a measured one from the Crystallography Open Database"}, "values": {"filled_shells": {"C 2p": {"electrons_per_atom": 2.8, "centre_eV": -5.09, "lower_mark_eV": -9.9, "upper_mark_eV": -1.5}, "H 1s": {"electrons_per_atom": 0.7, "centre_eV": -6.15, "lower_mark_eV": -10.3, "upper_mark_eV": -3.6}, "O 2p": {"electrons_per_atom": 4.4, "centre_eV": -3.84, "lower_mark_eV": -8.6, "upper_mark_eV": -1.6}, "N 2p": {"electrons_per_atom": 1.9, "centre_eV": -8.21, "lower_mark_eV": -9.0, "upper_mark_eV": -6.6}, "S 3p": {"electrons_per_atom": 3.8, "centre_eV": -2.9, "lower_mark_eV": -7.0, "upper_mark_eV": -0.2}}, "shares_within_0.3_eV_of_the_valence_band_top_percent": {"S 3p": 49, "C 2p": 42, "O 2p": 7, "N 2p": 1, "the rest": 1}, "shares_within_0.3_eV_of_the_conduction_band_bottom_percent": {"O 2p": 40, "C 2p": 31, "N 2p": 24, "S 3p": 1, "the rest": 3}, "shares_of_the_highest_filled_state_percent": {"S 3p": 52, "C 2p": 41, "O 2p": 5, "N 2p": 1, "the rest": 1}, "shares_of_the_lowest_empty_state_percent": {"O 2p": 37, "C 2p": 35, "N 2p": 24, "the rest": 4}}, "ground_state": {"method": "r²SCAN+rVV10", "program": "our DFT code", "energy_above_hull_meV_per_atom": 470, "magnetic_order": "none"}, "notes_on_the_results": {"notes": ["What a shell has below the lowest energy that is counted, as in the 2s bands of N, O and F, is left out, so its count can be short. That limit may run through a band here, so the marks and centres of H 1s may depend on it.", "The remaining notes are on the crystal's structure and ground state.", "Its volume ends 7% smaller than in the measured structure from which it began. The calculation leaves out thermal and zero-point expansion.", "In our tests on crystals of molecules, so narrow a gap in r²SCAN+rVV10 was typically 25 to 40% narrower than HSE06's, which may itself be too narrow."]}, "run_times": {"this_property": ["Our DFT code, r²SCAN+rVV10 single point with density of states (54 atoms, 48 k-points, 405-point k-mesh for the density of states): 2.5 min on 16 vCPUs (Intel Xeon)."]}}